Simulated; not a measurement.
{"formula": "NaGd(SO4)2·H2O", "space_group": "P3_221", "property": "Bader charges", "method": {"name": "r²SCAN, with Bader's analysis of the density", "program": "our DFT code", "known_error": "In our tests on over 100 crystals, our DFT code's and VASP's mean charges of an element differed by 0.01 e in the median, and by about 0.3 e at most, in perchlorates, where our DFT code's match a calculation with all the electrons."}, "notes": ["Sites are numbered by element in the order of the structure's list, and are given only where an element's atoms differ by 0.05 e or more.", "A Bader charge is not an oxidation state: in a salt it's usually smaller, and in an alloy it also counts how the atoms share the space.", "Our own script averages the atoms' charges, and gives any maximum of the density on a bond between two like atoms of a non-metal or metalloid to those atoms.", "The remaining notes are on the crystal's structure and ground state.", "The gap in r²SCAN is typically 20 to 30% too narrow, by our tests.", "r²SCAN can choose the wrong magnetic order, or give one to a crystal that really has none."], "caution": "The crystal's structure or ground state is in some doubt; see the notes after the results.", "structure": {"cell": {"a": 6.894, "c": 12.746}, "sites": [["Na", "3a", 0.4731, 0, "2/3"], ["Gd", "3b", 0.4364, 0, "1/6"], ["H", "6c", 0.0464, 0.9511, 0.459], ["S", "6c", 0.0135, 0.4563, 0.5915], ["O", "3b", 0.0852, 0, "1/6"], ["O", "6c", 0.1253, 0.6203, 0.1506], ["O", "6c", 0.1274, 0.3865, 0.0073], ["O", "6c", 0.1332, 0.6467, 0.6646], ["O", "6c", 0.1703, 0.4125, 0.5309]], "relaxed_in": "r²SCAN", "starting_structure": "a measured one from the Crystallography Open Database"}, "values": {"mean_charges_e": {"Na": 0.91, "Gd": 2.33, "H": 0.63, "S": 4.09, "O": -1.41}, "charges_of_unlike_sites_e": {"O1": -1.22, "O2": -1.44, "O3": -1.43, "O4": -1.43, "O5": -1.44}, "mean_basin_volumes_Å3": {"Na": 8.7, "Gd": 13.8, "H": 2.2, "S": 3.4, "O": 15.4}}, "ground_state": {"method": "r²SCAN", "program": "our DFT code", "energy_above_hull_meV_per_atom": 0, "magnetic_order": "ferromagnetic", "kind_of_order_is_decided_in_this_method": false}, "notes_on_the_results": {"notes": ["The remaining notes are on the crystal's structure and ground state.", "The magnetic order is undecided, since the lowest states are too close to rank with confidence."]}, "run_times": {"this_property": ["Our DFT code, r²SCAN single point with Bader charges (45 atoms, 144 k-points, spin-polarised): 2.9 min on 16 vCPUs (AMD EPYC)."]}}